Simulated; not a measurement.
{"material": "amorphous GeO₂ on monolayer MoSe₂", "family": "amorphous insulators on monolayer channels", "design": {"channel": "MoSe2", "host": "Ge", "guest": null, "share": 0.4, "nitrogen": 0}, "what": "one periodic stack of amorphous GeO₂ and monolayer MoSe₂, with two interfaces", "formula": "Mo12Ge45H8O94Se24", "method": "A stack is periodic, with one perfect trigonal prismatic sheet of 12 formula units between the two faces of a film of the insulator. The film was melted and quenched alone by the learned potential PET-MAD, with every mass set to 25 u, and four hydrogens on each face, which extra anions balance (two H₂O in an oxide). Restraints kept it within 21 Å, the anions apart, and each hydrogen on an anion near its face. That potential, with D3's dispersion, laid the sheet on the film and set the stack's height. Then r²SCAN+rVV10 relaxed its atoms for up to about eight steps at Γ, and r²SCAN at one other k-point lined up the sheet and the film's middle by the potentials at their atoms. The insulator's edges are medians over 6 cells of the glass alone, which PET-MAD quenched and r²SCAN relaxed. They are from PBE0 with 1/ε∞ of exact exchange, in one snapshot of PET-MAD's zero-point and 300 K vibrations. The sheet is cut from the 2H crystal, as r²SCAN+rVV10 relaxes that. Its edges are the free sheet's in HSE06, each moved as spin–orbit coupling moves r²SCAN's. The code is our DFT code, but for the crystal, the spin–orbit shifts and the glass's ε∞, which are VASP's.", "check_against_measurements": {"summary": "This method failed its check, against 20 barriers for holes by photoemission on MoS₂ and WS₂ of one or more layers. A change of insulator was 1.31 eV off (root mean square), where 0.5 was allowed and predicting no change gives 1.28. The values were 1.0 eV off, and the worst, one each of TiO₂ and ZnO, 2.5 eV. Three changes of channel on silica were 0.95 eV off, against 0.57. Six conduction edges by internal photoemission were from 0.4 eV too low to 1.4 eV too high. These figures are from before hydrogen was tethered to the anions in the melt. The channel's gap, which the barrier for electrons subtracts, is unchecked, as are the density, the permittivity and the bonds.", "properties": {}}, "caveats": ["The barriers rest on the dipoles of the film's faces, which the potential and the assumed amount of hydrogen set, and the standard errors leave that out. The potential feels no long-range field, and nothing keeps a film unpolarised. So a stack's barriers are for the film's middle, between faces whose own can differ by 2 eV. An insulator that is grown on a sheet may meet it quite differently, and its screening of the sheet's gap isn't included.", "A stack has a gap if r²SCAN gives it over 0.3 eV at its one k-point. The others are averaged in, and the mean is unsound if they are the majority.", "By our own rule, a cell is partly crystallised if its cations' strongest Bragg peak is over half a perfect crystal's. Glassy ones have 0.15 to 0.4 of it, and some lie between.", "The hybrid's gaps of these glasses can miss those of real films by about 2 eV either way. Silica's is 9.9 eV against a measured 8.9 (Afanas'ev and Stesmans, 2000).", "The quick quench leaves defects in some films, such as molecules of water, or silicon with under four anions."], "this_stack": {"electron_barrier_ev": -0.223, "hole_barrier_ev": 5.069, "r2scan_gap_at_one_k_point_ev": 1.082}, "mean_of_all_stacks": {"electron_barrier_ev": 0.182, "hole_barrier_ev": 4.664, "percent_with_a_gap": 81.25}, "partly_crystallised": false, "strongest_bragg_peak_of_the_cations": 0.185, "closest_pair_across_without_hydrogen": {"atoms": "Se–O", "angstrom": 3.07}, "hydrogens_on_no_anion": 0, "oxygens_with_two_or_more_hydrogens": 0, "quench_ps": 15.0, "structure_from_learned_potential": {"lattice_angstrom": [[11.46, 0.0, 0.0], [-5.73, 9.924, 0.0], [0.0, 0.0, 29.203]], "sites_fractional": [["Mo", 0.1704, 0.6673, 0.0548], ["Se", 0.8397, 0.3346, 0.9996], ["Se", 0.8385, 0.3343, 0.1122], ["Mo", 0.337, 0.0004, 0.0552], ["Se", 0.0034, 0.6667, 0.9983], ["Se", 0.0046, 0.6675, 0.112], ["Mo", 0.1708, 0.1669, 0.0553], ["Se", 0.8372, 0.8333, 0.9982], ["Se", 0.8372, 0.8347, 0.1116], ["Mo", 0.3378, 0.5017, 0.0557], ["Se", 0.0056, 0.1681, 0.9982], ["Se", 0.0036, 0.1659, 0.1116], ["Mo", 0.5042, 0.8348, 0.055], ["Se", 0.1715, 0.5004, 0.9986], ["Se", 0.1709, 0.502, 0.1121], ["Mo", 0.5044, 0.3349, 0.0561], ["Se", 0.1698, 0.9995, 0.9989], ["Se", 0.1701, 0.9994, 0.1117], ["Mo", 0.6706, 0.6675, 0.0552], ["Se", 0.3383, 0.3352, 0.9993], ["Se", 0.3369, 0.3344, 0.1124], ["Mo", 0.8378, 0.0008, 0.0545], ["Se", 0.5035, 0.6678, 0.9988], ["Se", 0.5046, 0.6693, 0.112], ["Mo", 0.6716, 0.1679, 0.0555], ["Se", 0.3375, 0.8347, 0.9981], ["Se", 0.3361, 0.8333, 0.1111], ["Mo", 0.838, 0.501, 0.0555], ["Se", 0.5047, 0.1693, 0.9995], ["Se", 0.5042, 0.1669, 0.1124], ["Mo", 0.0035, 0.8331, 0.0552], ["Se", 0.6706, 0.5, 0.9988], ["Se", 0.6717, 0.5022, 0.1123], ["Mo", 0.0056, 0.3341, 0.0557], ["Se", 0.6707, 0.0019, 0.9981], ["Se", 0.672, 0.0009, 0.1113], ["O", 0.1437, 0.1283, 0.21], ["O", 0.795, 0.355, 0.231], ["Ge", 0.7431, 0.1282, 0.7806], ["O", 0.3506, 0.4138, 0.6459], ["Ge", 0.6474, 0.144, 0.6343], ["O", 0.2198, 0.9039, 0.8815], ["Ge", 0.3256, 0.0772, 0.8758], ["Ge", 0.0386, 0.889, 0.4266], ["O", 0.004, 0.9325, 0.2734], ["O", 0.3225, 0.6316, 0.4292], ["O", 0.1043, 0.0413, 0.3961], ["O", 0.7729, 0.7647, 0.5162], ["Ge", 0.9234, 0.8126, 0.7815], ["O", 0.2683, 0.7993, 0.4938], ["Ge", 0.4629, 0.5559, 0.8475], ["O", 0.7354, 0.9637, 0.7847], ["O", 0.7256, 0.4581, 0.5872], ["Ge", 0.9027, 0.7594, 0.2874], ["O", 0.9589, 0.9501, 0.7465], ["Ge", 0.4563, 0.2912, 0.8021], ["O", 0.884, 0.1926, 0.2855], ["O", 0.4085, 0.4275, 0.4831], ["O", 0.7201, 0.8913, 0.5909], ["O", 0.5521, 0.5559, 0.8963], ["O", 0.4005, 0.3995, 0.8209], ["O", 0.6804, 0.1098, 0.8398], ["O", 0.5541, 0.7296, 0.2617], ["Ge", 0.1636, 0.7876, 0.8361], ["Ge", 0.9679, 0.4917, 0.5001], ["Ge", 0.7855, 0.5878, 0.6266], ["Ge", 0.1686, 0.0654, 0.2619], ["O", 0.8044, 0.2951, 0.358], ["O", 0.4884, 0.6965, 0.6418], ["O", 0.0221, 0.2428, 0.3723], ["Ge", 0.4876, 0.7275, 0.4101], ["O", 0.9939, 0.6451, 0.5229], ["Ge", 0.9293, 0.3361, 0.2509], ["O", 0.2056, 0.6626, 0.3469], ["O", 0.5033, 0.8769, 0.199], ["O", 0.8759, 0.3625, 0.5388], ["Ge", 0.3127, 0.3654, 0.3223], ["Ge", 0.836, 0.8522, 0.5678], ["O", 0.8854, 0.2913, 0.7939], ["O", 0.9034, 0.5944, 0.6655], ["O", 0.6422, 0.56, 0.6584], ["O", 0.2849, 0.6824, 0.2536], ["O", 0.8505, 0.6419, 0.242], ["Ge", 0.2576, 0.2801, 0.4986], ["O", 0.718, 0.8497, 0.6911], ["Ge", 0.8728, 0.5558, 0.7239], ["O", 0.538, 0.5534, 0.5728], ["Ge", 0.456, 0.8055, 0.2534], ["Ge", 0.2156, 0.3044, 0.6118], ["O", 0.757, 0.3277, 0.9035], ["Ge", 0.5798, 0.6554, 0.3103], ["Ge", 0.1326, 0.2062, 0.4014], ["O", 0.3259, 0.5716, 0.8671], ["O", 0.1247, 0.5044, 0.4929], ["O", 0.4872, 0.1194, 0.8948], ["O", 0.6352, 0.331, 0.5004], ["O", 0.9867, 0.003, 0.5577], ["Ge", 0.4219, 0.526, 0.5313], ["Ge", 0.6632, 0.312, 0.3466], ["Ge", 0.1881, 0.5704, 0.297], ["O", 0.8774, 0.4516, 0.4485], ["O", 0.5569, 0.2012, 0.6663], ["O", 0.3316, 0.1289, 0.8191], ["O", 0.3956, 0.6603, 0.5236], ["O", 0.7253, 0.4549, 0.3124], ["O", 0.8685, 0.7487, 0.6025], ["O", 0.0823, 0.9058, 0.4843], ["O", 0.5889, 0.4126, 0.2259], ["O", 0.7788, 0.9768, 0.462], ["Ge", 0.5034, 0.5547, 0.6326], ["O", 0.6946, 0.1625, 0.4484], ["Ge", 0.1308, 0.8072, 0.5163], ["O", 0.8352, 0.814, 0.8302], ["O", 0.6106, 0.3287, 0.8272], ["Ge", 0.2757, 0.6534, 0.4838], ["O", 0.26, 0.3732, 0.5518], ["Ge", 0.7558, 0.8134, 0.4618], ["O", 0.0718, 0.3111, 0.6187], ["O", 0.5981, 0.1235, 0.7561], ["O", 0.959, 0.0857, 0.6677], ["O", 0.0105, 0.561, 0.7514], ["O", 0.0914, 0.6195, 0.8589], ["Ge", 0.632, 0.8578, 0.6429], ["Ge", 0.3982, 0.0233, 0.3031], ["O", 0.2624, 0.1433, 0.5198], ["O", 0.4854, 0.9382, 0.2904], ["O", 0.1637, 0.4678, 0.7915], ["O", 0.7536, 0.0333, 0.3685], ["O", 0.2926, 0.3296, 0.3811], ["O", 0.2963, 0.0216, 0.2569], ["O", 0.7544, 0.3869, 0.7278], ["Ge", 0.5939, 0.2484, 0.7235], ["O", 0.5934, 0.6936, 0.4439], ["O", 0.2225, 0.4397, 0.3022], ["O", 0.6685, 0.8844, 0.8816], ["O", 0.7544, 0.7295, 0.3167], ["O", 0.2379, 0.201, 0.3005], ["O", 0.6179, 0.1709, 0.5772], ["Ge", 0.868, 0.1889, 0.345], ["Ge", 0.7445, 0.4665, 0.2524], ["Ge", 0.6365, 0.2212, 0.8638], ["O", 0.5233, 0.8934, 0.4189], ["O", 0.2936, 0.7681, 0.8101], ["O", 0.0504, 0.3652, 0.7064], ["O", 0.823, 0.1268, 0.7244], ["O", 0.2169, 0.1528, 0.6113], ["Ge", 0.0151, 0.41, 0.7593], ["Ge", 0.1538, 0.0414, 0.5649], ["O", 0.1744, 0.9004, 0.5675], ["Ge", 0.1499, 0.7783, 0.3538], ["Ge", 0.6973, 0.8412, 0.827], ["O", 0.4944, 0.6888, 0.3532], ["O", 0.8207, 0.2463, 0.6415], ["Ge", 0.2205, 0.5988, 0.8306], ["Ge", 0.6902, 0.0239, 0.4244], ["O", 0.1284, 0.2395, 0.4601], ["O", 0.262, 0.1601, 0.9095], ["Ge", 0.7076, 0.3212, 0.4487], ["O", 0.0073, 0.7242, 0.3202], ["O", 0.4834, 0.4746, 0.3059], ["O", 0.0204, 0.4892, 0.2801], ["O", 0.8273, 0.6613, 0.7519], ["O", 0.474, 0.2895, 0.7431], ["O", 0.521, 0.1858, 0.3185], ["Ge", 0.9562, 0.2387, 0.6663], ["Ge", 0.8557, 0.9924, 0.7151], ["O", 0.0978, 0.7815, 0.4094], ["O", 0.6208, 0.3381, 0.4019], ["O", 0.0779, 0.8326, 0.7979], ["O", 0.5763, 0.9729, 0.6462], ["O", 0.8639, 0.8041, 0.4217], ["O", 0.2834, 0.9437, 0.3473], ["Ge", 0.7125, 0.3293, 0.5527], ["O", 0.0108, 0.3128, 0.2045], ["O", 0.5583, 0.6875, 0.8094], ["H", 0.4992, 0.9587, 0.1975], ["H", 0.2288, 0.1908, 0.1959], ["H", 0.5325, 0.4223, 0.2486], ["H", 0.0401, 0.2488, 0.2118], ["H", 0.5808, 0.6378, 0.9136], ["H", 0.8387, 0.3921, 0.8881], ["H", 0.269, 0.2353, 0.8923], ["H", 0.6626, 0.9659, 0.8772]]}, "structure_after_r2scan": {"lattice_angstrom": [[11.46, 0.0, 0.0], [-5.73, 9.924, 0.0], [0.0, 0.0, 29.203]], "sites_fractional": [["Mo", 0.2226, 0.7, 0.0517], ["Se", 0.8912, 0.3676, 0.9954], ["Se", 0.8909, 0.3681, 0.1091], ["Mo", 0.3911, 0.0355, 0.0523], ["Se", 0.0562, 0.7004, 0.9948], ["Se", 0.0567, 0.7001, 0.109], ["Mo", 0.2237, 0.2009, 0.052], ["Se", 0.8905, 0.867, 0.9949], ["Se", 0.89, 0.8673, 0.1089], ["Mo", 0.3899, 0.5338, 0.052], ["Se", 0.0574, 0.2012, 0.995], ["Se", 0.0566, 0.2004, 0.1086], ["Mo", 0.5576, 0.868, 0.0517], ["Se", 0.2235, 0.5337, 0.9949], ["Se", 0.2238, 0.5345, 0.1091], ["Mo", 0.5572, 0.3677, 0.0526], ["Se", 0.2241, 0.0335, 0.9957], ["Se", 0.2233, 0.0342, 0.109], ["Mo", 0.724, 0.7004, 0.052], ["Se", 0.3904, 0.3668, 0.9952], ["Se", 0.3899, 0.3676, 0.1092], ["Mo", 0.8902, 0.0338, 0.0518], ["Se", 0.5571, 0.7005, 0.9953], ["Se", 0.5572, 0.7009, 0.1087], ["Mo", 0.7243, 0.2011, 0.0524], ["Se", 0.3903, 0.8684, 0.9949], ["Se", 0.3892, 0.8673, 0.1075], ["Mo", 0.8902, 0.5341, 0.0521], ["Se", 0.558, 0.2017, 0.996], ["Se", 0.5578, 0.2014, 0.1096], ["Mo", 0.0566, 0.8667, 0.0521], ["Se", 0.7232, 0.5333, 0.9951], ["Se", 0.7242, 0.5344, 0.1093], ["Mo", 0.0575, 0.3679, 0.0523], ["Se", 0.724, 0.0352, 0.9949], ["Se", 0.724, 0.0338, 0.1089], ["O", 0.1557, 0.1401, 0.214], ["O", 0.8003, 0.3533, 0.2321], ["Ge", 0.7094, 0.1155, 0.7809], ["O", 0.3366, 0.4068, 0.6483], ["Ge", 0.6298, 0.1363, 0.6337], ["O", 0.1938, 0.8985, 0.8811], ["Ge", 0.2898, 0.0728, 0.8741], ["Ge", 0.0378, 0.8833, 0.4286], ["O", 0.0064, 0.9278, 0.2758], ["O", 0.3206, 0.6322, 0.4318], ["O", 0.1005, 0.0349, 0.3979], ["O", 0.7656, 0.7581, 0.5178], ["Ge", 0.8922, 0.7983, 0.7837], ["O", 0.2649, 0.7974, 0.4981], ["Ge", 0.437, 0.5435, 0.8457], ["O", 0.7066, 0.9534, 0.7842], ["O", 0.7163, 0.4528, 0.5876], ["Ge", 0.9041, 0.756, 0.2903], ["O", 0.9318, 0.938, 0.749], ["Ge", 0.4277, 0.2801, 0.7994], ["O", 0.8879, 0.1904, 0.2856], ["O", 0.3952, 0.4191, 0.4864], ["O", 0.7056, 0.8817, 0.5915], ["O", 0.5344, 0.5421, 0.8913], ["O", 0.3727, 0.3903, 0.8164], ["O", 0.6367, 0.0942, 0.8385], ["O", 0.5536, 0.7218, 0.2648], ["Ge", 0.1362, 0.7762, 0.8381], ["Ge", 0.9639, 0.4883, 0.5016], ["Ge", 0.7734, 0.5796, 0.6282], ["Ge", 0.1705, 0.0627, 0.2634], ["O", 0.8041, 0.29, 0.3588], ["O", 0.4727, 0.6873, 0.6409], ["O", 0.0188, 0.2376, 0.3741], ["Ge", 0.4852, 0.7231, 0.4117], ["O", 0.988, 0.6412, 0.5243], ["Ge", 0.9357, 0.3354, 0.251], ["O", 0.2061, 0.6591, 0.3487], ["O", 0.5172, 0.8676, 0.2004], ["O", 0.8714, 0.3598, 0.5404], ["Ge", 0.3117, 0.3592, 0.3243], ["Ge", 0.824, 0.8445, 0.5698], ["O", 0.8511, 0.2764, 0.7959], ["O", 0.8887, 0.5866, 0.6681], ["O", 0.629, 0.5502, 0.6599], ["O", 0.2854, 0.6792, 0.2552], ["O", 0.8591, 0.6405, 0.245], ["Ge", 0.2435, 0.273, 0.5017], ["O", 0.6961, 0.841, 0.6919], ["Ge", 0.847, 0.5445, 0.7261], ["O", 0.5258, 0.542, 0.5752], ["Ge", 0.4582, 0.7991, 0.2538], ["Ge", 0.1984, 0.2973, 0.6153], ["O", 0.7266, 0.3149, 0.9027], ["Ge", 0.5783, 0.647, 0.3128], ["Ge", 0.129, 0.2, 0.4025], ["O", 0.3029, 0.56, 0.8678], ["O", 0.1212, 0.5019, 0.4945], ["O", 0.4521, 0.1257, 0.8952], ["O", 0.6339, 0.3278, 0.4997], ["O", 0.9745, 0.9959, 0.5599], ["Ge", 0.4092, 0.5176, 0.5345], ["Ge", 0.6634, 0.3067, 0.3464], ["Ge", 0.19, 0.5675, 0.2986], ["O", 0.877, 0.4484, 0.4493], ["O", 0.5362, 0.1929, 0.6639], ["O", 0.3036, 0.1174, 0.8158], ["O", 0.3901, 0.6557, 0.526], ["O", 0.7245, 0.4497, 0.3127], ["O", 0.8562, 0.7412, 0.6045], ["O", 0.078, 0.9024, 0.4866], ["O", 0.5985, 0.4156, 0.224], ["O", 0.7813, 0.9715, 0.4613], ["Ge", 0.4902, 0.5462, 0.6348], ["O", 0.6995, 0.1596, 0.4496], ["Ge", 0.1251, 0.8038, 0.5192], ["O", 0.8009, 0.8003, 0.831], ["O", 0.5834, 0.3181, 0.8234], ["Ge", 0.272, 0.6522, 0.4863], ["O", 0.244, 0.3664, 0.5547], ["Ge", 0.7538, 0.8064, 0.4628], ["O", 0.056, 0.3049, 0.6234], ["O", 0.5682, 0.1089, 0.7527], ["O", 0.9375, 0.0766, 0.6709], ["O", 0.9798, 0.5477, 0.756], ["O", 0.0673, 0.6103, 0.8624], ["Ge", 0.6145, 0.8498, 0.6429], ["Ge", 0.3993, 0.0159, 0.3036], ["O", 0.2509, 0.1384, 0.5237], ["O", 0.4846, 0.9289, 0.2923], ["O", 0.1302, 0.4513, 0.7962], ["O", 0.7526, 0.0287, 0.3682], ["O", 0.2898, 0.3239, 0.3835], ["O", 0.2962, 0.0165, 0.2585], ["O", 0.7293, 0.3747, 0.7259], ["Ge", 0.5675, 0.2378, 0.7216], ["O", 0.591, 0.688, 0.445], ["O", 0.2249, 0.4372, 0.3047], ["O", 0.6319, 0.8726, 0.8802], ["O", 0.7533, 0.7229, 0.319], ["O", 0.2283, 0.192, 0.3047], ["O", 0.6077, 0.1658, 0.576], ["Ge", 0.8679, 0.1847, 0.3447], ["Ge", 0.7494, 0.4648, 0.2527], ["Ge", 0.6025, 0.2127, 0.8635], ["O", 0.5249, 0.8905, 0.4197], ["O", 0.2639, 0.7546, 0.8109], ["O", 0.0244, 0.3574, 0.7097], ["O", 0.7968, 0.1178, 0.7248], ["O", 0.2009, 0.146, 0.6148], ["Ge", 0.9848, 0.3969, 0.763], ["Ge", 0.1414, 0.0354, 0.5683], ["O", 0.164, 0.8955, 0.5707], ["Ge", 0.1521, 0.7757, 0.3563], ["Ge", 0.6638, 0.8288, 0.8266], ["O", 0.4893, 0.6774, 0.3556], ["O", 0.8029, 0.2372, 0.6413], ["Ge", 0.194, 0.5876, 0.8336], ["Ge", 0.6924, 0.0205, 0.4245], ["O", 0.1187, 0.2301, 0.4614], ["O", 0.2117, 0.1505, 0.9024], ["Ge", 0.7078, 0.3166, 0.4485], ["O", 0.0025, 0.7218, 0.3269], ["O", 0.4832, 0.4661, 0.3087], ["O", 0.0215, 0.4846, 0.2831], ["O", 0.7972, 0.6492, 0.7522], ["O", 0.447, 0.2788, 0.74], ["O", 0.5216, 0.179, 0.3188], ["Ge", 0.9338, 0.2291, 0.6699], ["Ge", 0.8304, 0.983, 0.718], ["O", 0.1061, 0.7827, 0.4128], ["O", 0.62, 0.3312, 0.4018], ["O", 0.0449, 0.8144, 0.7998], ["O", 0.5574, 0.964, 0.6438], ["O", 0.8627, 0.7933, 0.4239], ["O", 0.285, 0.9403, 0.3485], ["Ge", 0.7066, 0.3252, 0.553], ["O", 0.0262, 0.3225, 0.2058], ["O", 0.5267, 0.6766, 0.8071], ["H", 0.4577, 0.8885, 0.1831], ["H", 0.1794, 0.1128, 0.1857], ["H", 0.5352, 0.4197, 0.245], ["H", 0.0543, 0.2561, 0.2106], ["H", 0.545, 0.6066, 0.9148], ["H", 0.8123, 0.3716, 0.8879], ["H", 0.2071, 0.2145, 0.8819], ["H", 0.624, 0.953, 0.8759]]}, "definitions": "The barrier for holes is the channel's valence edge less the insulator's, and that for electrons is the insulator's conduction edge less the channel's. By our own rule, the glass's valence edge passes over one filled level for every 20 anions, which in oxides usually puts it 0.2 to 0.7 eV under the highest, and with nitrogen can put it further. Its conduction edge passes over up to as many empty levels that are spread over fewer than ten atoms.", "run_times": ["r²SCAN and HSE06 on the channel in our DFT code, 2 runs (3 to 12 atoms): 10 to 58 s each on 16 vCPUs (AMD EPYC).", "melt, quench and vibrations of the glass with PET-MAD, 6 runs (114 atoms): 2,234 to 2,953 s each on 4 vCPUs (AMD EPYC).", "r²SCAN relaxation of the glass in our DFT code, 6 runs (114 atoms): 148 to 634 s each on 16 vCPUs (AMD EPYC, Intel Xeon).", "levels of the glass in our DFT code, once with HSE06 and twice with dielectric-dependent PBE0, 6 runs (114 atoms): 408 to 4,064 s each on 16 vCPUs (AMD EPYC, Intel Xeon).", "melt and quench of the film with PET-MAD, 16 runs (147 atoms): 1,257 to 2,269 s each on 4 vCPUs (AMD EPYC, Intel Xeon).", "relaxation of the sheet on the film with PET-MAD and D3, 16 runs (183 atoms): 307 to 753 s each on 4 vCPUs (AMD EPYC, Intel Xeon).", "r²SCAN+rVV10 relaxation of the stack in our DFT code, 16 runs (183 atoms): 97 to 170 s each on 16 vCPUs (AMD EPYC)."]}